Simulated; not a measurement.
{"formula": "SrZrO3", "space_group": "I4/mcm", "property": "band gap", "method": {"name": "HSE06, without phonons or spin–orbit coupling, but for the values that name the coupling", "program": "dft"}, "notes": ["Coordinates of k are in the reciprocal axes of the conventional cell.", "The remaining notes are on the crystal's structure and ground state.", "A real form can lie above another if it is made at high pressure or temperature. DFT can also misrank two forms, as r²SCAN puts rutile above anatase, and hcp Co above bcc."], "structure": {"cell": {"a": 5.771, "c": 8.358}, "sites": [["Sr", "4b", 0, 0.5, 0.25], ["Zr", "4c", 0, 0, 0], ["O", "4a", 0, 0, 0.25], ["O", "8h", 0.192, 0.692, 0]], "relaxed_in": "r²SCAN", "starting_structure": "a calculated one from the Materials Project"}, "values": {"band_gap_eV": 5.22, "gap_type": "indirect", "valence_top_at": "zone-boundary point k = (0.5, 0.5, 0)", "conduction_bottom_at": "Γ", "least_direct_gap_eV": 5.3, "least_direct_gap_at": "Γ", "band_gap_with_spin_orbit_eV": 5.2}, "ground_state": {"method": "r²SCAN", "program": "dft", "energy_above_hull_meV_per_atom": 10, "band_gap_eV": 4.23, "magnetic_order": "none"}, "notes_on_the_results": {"notes": ["The gap with spin–orbit coupling is HSE06's, less the 0.02 eV that the coupling takes from the gap in r²SCAN on this structure.", "The remaining notes are on the crystal's structure and ground state.", "The crystal lies 10 meV per atom above another structure of this formula, a measured one (COD 1528398) in space group Pnma."], "on_the_method": {"known_error": "In our tests on crystals other than halides to which it gave 4 to 6 eV, HSE06 missed 14 measured band gaps by 0.4 eV on average, nearly always too narrow, and 28 edges of absorption by as much, either way."}}, "run_times": {"this_property": ["HSE06 single point with band energies (10 atoms, 75 k-points, bands at 3 k-points): 39 s on 16 vCPUs (AMD EPYC).", "r²SCAN+SOC single point with band energies (10 atoms, 75 k-points, with a search for the band edges): 55 s on 16 vCPUs (Intel Xeon).", "Together these used 25 vCPU-minutes.", "Of these, the runs added for a study of the band edges with spin–orbit coupling used 15 vCPU-minutes."]}}